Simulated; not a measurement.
{"formula": "LiH", "space_group": "Fm-3m", "property": "the elastic constants, and the bulk, shear and Young's moduli, in HSE06", "method": {"name": "small strains in HSE06, starting from the crystal as relaxed in HSE06", "program": "dft", "run_in": "HSE06", "as_run": ["The DFT code strained the relaxed crystal in HSE06. Its stresses are corrected for a coarse k-mesh by runs of r²SCAN."], "in_general": "The crystal is relaxed in HSE06, with D3 dispersion if its ground state is in HSE06+D3 or has layers, chains or molecules, and strained slightly along each independent direction, in its magnetic order. Each cell's atoms are relaxed on a coarse k-mesh, and r²SCAN's change of stress on a fine one corrects for that, except in magnetic, correlated or nearly gapless insulators. The moduli are Hill's means at 0 K. The DFT code relaxes the crystal and each strained cell's atoms, and gives the stresses. Our own scripts combine them and fit the constants."}, "notes": ["The DFT code strained the relaxed crystal in HSE06. Its stresses are corrected for a coarse k-mesh by runs of r²SCAN."], "values": {"bulk_modulus_in_HSE06_in_GPa": 37, "shear_modulus_in_HSE06_in_GPa": 45, "Young's_modulus_in_HSE06_in_GPa": 97}, "structure": {"cell": {"a": 3.988}, "sites": [["Li", "4a", 0, 0, 0], ["H", "4b", 0.5, 0.5, 0.5]], "relaxed_in": "HSE06", "starting_structure": "a measured one, of the deuterated compound, from the Crystallography Open Database"}, "notes_on_the_results": {"notes": ["Elastic constants in GPa (atoms relaxed under strains of about 1%): C₁₁ = 87.1, C₁₂ = 12.6, C₄₄ = 51.2.", "A polycrystal, by Hill's mean: bulk modulus 37.5 GPa, shear modulus 45.1 GPa, Young's modulus 96.5 GPa, Poisson's ratio 0.07.", "Held at the hybrid's lattice and not its own, and with its atoms relaxed, r²SCAN gives a bulk modulus of 37.8 GPa and a shear modulus of 45.6 GPa."]}, "run_times": {"this_calculation": ["r²SCAN relaxation in a fixed cell for the elastic constants, 3 runs (2 atoms, 10×10×10 k-mesh, 1 step): 1 s each on 4 vCPUs (Intel Xeon), summing to 3 s.", "HSE06 relaxation in a fixed cell for the elastic constants, 2 runs (2 atoms, 6×6×6 k-mesh, 1 step): 1 to 2 s each on 16 vCPUs (Intel Xeon).", "r²SCAN single point for the elastic constants, 4 runs (2 atoms): from 1 s (6×6×6 k-mesh) to 1 s (10×10×10 k-mesh) on 4 vCPUs (Intel Xeon), summing to 4 s.", "Together these used 76 vCPU-seconds."]}}